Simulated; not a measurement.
{"formula": "C16H10CrO6S", "space_group": "P2_1/m", "property": "orbital make-up of the electronic states", "method": {"name": "r²SCAN+rVV10, with Löwdin's projections of the states", "program": "our DFT code", "known_error": "In our tests on 61 crystals, our DFT code and VASP agreed within 0.05 eV on a centre and 1 point on a share nine times in ten, but another choice of orbitals often changes a share by 10 to 60% of itself, and typically moves a centre by 0.1 eV, or by 0.3 for an early metal's d and 0.7 for a metal's p."}, "notes": ["Our DFT code projects the states on free atoms' orbitals, made orthogonal by Löwdin's method, and our own script averages over energy, so counts and shares are approximate.", "A shell's centre is the mean energy of the middle 80% of its filled states, over all its element's atoms, and its marks are the means around their 10% and 90% points. Its count includes its share of the bonds, so a formally empty shell has one too.", "What a shell has below the lowest energy that is counted, as in the 2s bands of N, O and F, is left out, so its count can be short.", "Energies are from the valence-band top, and states are counted down to −12 eV. A shell may have gaps between its marks, so its centre is a mean and needn't be a level. Weight in a distant band can pull a mark far out, and the centre too.", "The shares of the highest filled and the lowest empty state are means over any states that are degenerate with them. Those within 0.3 eV can differ, since a flatter band nearby can outweigh that state.", "The rest of the states lies in shells that aren't named, such as most elements' outer s, or in no orbital, as between the atoms. Most metals' empty p shells aren't projected on, so their neighbours' counts and shares take in part of that weight.", "The remaining notes are on the crystal's structure and ground state.", "In a crystal of molecules, the gap in r²SCAN+rVV10 was typically 35 to 45% narrower than by G₀W₀ in our tests."], "structure": {"cell": {"a": 9.034, "b": 7.396, "c": 12.255, "beta": 106.5}, "sites": [["Cr", "2e", 0.2216, 0.25, 0.1521], ["H", "2e", 0.0777, 0.25, 0.5976], ["H", "2e", 0.1538, 0.25, 0.3962], ["H", "2e", 0.1808, 0.25, 0.807], ["H", "2e", 0.4628, 0.25, 0.8983], ["H", "2e", 0.6473, 0.25, 0.7839], ["H", "2e", 0.8354, 0.25, 0.1744], ["H", "4f", 0.1698, 0.6294, 0.7019], ["H", "4f", 0.4281, 0.6295, 0.8454], ["C", "2e", 0.0413, 0.25, 0.033], ["C", "2e", 0.2013, 0.25, 0.6378], ["C", "2e", 0.2593, 0.25, 0.7547], ["C", "2e", 0.2707, 0.25, 0.451], ["C", "2e", 0.3045, 0.25, 0.5708], ["C", "2e", 0.3997, 0.25, 0.4123], ["C", "2e", 0.4103, 0.25, 0.2966], ["C", "2e", 0.4195, 0.25, 0.8064], ["C", "2e", 0.4662, 0.25, 0.6244], ["C", "2e", 0.5241, 0.25, 0.7427], ["C", "2e", 0.6155, 0.25, 0.2043], ["C", "2e", 0.7889, 0.25, 0.2473], ["C", "4f", 0.1394, 0.0636, 0.2225], ["C", "4f", 0.2964, 0.0768, 0.0685], ["O", "2e", 0.558, 0.25, 0.3029], ["O", "2e", 0.9299, 0.25, 0.9581], ["O", "4f", 0.0879, 0.5505, 0.2636], ["O", "4f", 0.3287, 0.5221, 0.0065], ["S", "2e", 0.5702, 0.25, 0.5262]], "relaxed_in": "r²SCAN+rVV10", "starting_structure": "a measured one from the Crystallography Open Database"}, "values": {"filled_shells": {"Cr 3d": {"electrons_per_atom": 5.4, "centre_eV": -1.75, "lower_mark_eV": -6.2, "upper_mark_eV": -0.1}, "H 1s": {"electrons_per_atom": 0.7, "centre_eV": -5.64, "lower_mark_eV": -9.9, "upper_mark_eV": -3.2}, "C 2p": {"electrons_per_atom": 2.6, "centre_eV": -5.13, "lower_mark_eV": -8.7, "upper_mark_eV": -1.5}, "O 2p": {"electrons_per_atom": 4.3, "centre_eV": -6.2, "lower_mark_eV": -8.9, "upper_mark_eV": -2.9}, "S 3p": {"electrons_per_atom": 3.8, "centre_eV": -3.24, "lower_mark_eV": -7.2, "upper_mark_eV": -0.5}}, "shares_within_0.3_eV_of_the_valence_band_top_percent": {"Cr 3d": 51, "C 2p": 26, "O 2p": 18, "S 3p": 3, "the rest": 2}, "shares_within_0.3_eV_of_the_conduction_band_bottom_percent": {"C 2p": 75, "O 2p": 12, "S 3p": 5, "Cr 3d": 4, "H 1s": 1, "the rest": 3}, "shares_of_the_highest_filled_state_percent": {"C 2p": 46, "Cr 3d": 32, "S 3p": 11, "O 2p": 10, "the rest": 1}, "shares_of_the_lowest_empty_state_percent": {"C 2p": 74, "O 2p": 13, "S 3p": 5, "Cr 3d": 4, "H 1s": 1, "the rest": 3}}, "ground_state": {"method": "r²SCAN+rVV10", "program": "our DFT code", "energy_above_hull_meV_per_atom": 354, "magnetic_order": "none"}, "notes_on_the_results": {"notes": ["The remaining notes are on the crystal's structure and ground state.", "Its volume ends 8% smaller than in the measured structure from which it began. The calculation leaves out thermal and zero-point expansion."]}, "run_times": {"this_property": ["Our DFT code, r²SCAN+rVV10 single point with density of states (68 atoms, 36 k-points, 280-point k-mesh for the density of states): 87 s on 16 vCPUs (AMD EPYC)."]}}